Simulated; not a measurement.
{"formula": "Pb2MgTeO6", "space_group": "Fm-3m", "property": "band gap", "method": {"name": "HSE06, without phonons or spin–orbit coupling, but for the values that name the coupling", "program": "dft", "known_error": "In our tests on 56 compounds of Tl, Pb or Bi, HSE06 without spin–orbit coupling missed the measured gap by 0.5 eV on average, and was usually too wide."}, "notes": ["The change that spin–orbit coupling makes to the gap is from HSE06 made self-consistent with it.", "In our tests on 16 gaps under 4 eV, HSE06 with the coupling was 0.2 eV narrower than measured on average, and it can be 1 eV narrower in an ionic crystal."], "structure": {"cell": {"a": 7.985}, "sites": [["Pb", "8c", 0.25, 0.25, 0.25], ["Mg", "4a", 0, 0, 0], ["Te", "4b", 0.5, 0.5, 0.5], ["O", "24e", 0.2595, 0, 0]], "relaxed_in": "r²SCAN", "starting_structure": "a measured one from the Crystallography Open Database"}, "values": {"band_gap_eV": 4.14, "gap_type": "indirect", "valence_top_at": "X", "conduction_bottom_at": "Γ", "least_direct_gap_eV": 4.22, "least_direct_gap_at": "X", "band_gap_with_spin_orbit_eV": 3.82, "gap_type_with_spin_orbit": "direct, or nearly so", "least_direct_gap_with_spin_orbit_eV": 3.82}, "ground_state": {"method": "r²SCAN", "program": "dft", "energy_above_hull_meV_per_atom": 6, "band_gap_eV": 3.36, "band_gap_with_spin_orbit_eV": 3.19, "magnetic_order": "none"}, "run_times": {"this_property": ["HSE06 single point (10 atoms, 4×4×4 k-mesh): 7 s on 16 vCPUs (AMD EPYC).", "HSE06 single point with band energies (10 atoms, 3×3×3 k-mesh, bands at 1 k-point): 8 s on 16 vCPUs (AMD EPYC).", "HSE06+SOC single point with band energies (10 atoms, 3×3×3 k-mesh, bands at 1 k-point): 37 s on 16 vCPUs (AMD EPYC).", "Together these used 14 vCPU-minutes."]}}